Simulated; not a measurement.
{"formula": "Lu2Si2O7", "space_group": "C2/m", "property": "thermal expansion", "method": {"name": "the quasi-harmonic approximation to first order (Grüneisen's relation), by finite displacements in r²SCAN", "program": "The DFT code for the forces and stresses, with our own scripts for the phonons and their sums", "known_error": "In our test of r²SCAN on 31 insulators without moments, mostly simple and all bonded in three dimensions, the mean coefficient near 300 K was typically 9% from the measured one, and nine in ten were within 20%, while the seven whose axes were compared, all uniaxial, were typically 1 × 10⁻⁶/K off along an axis and 4 at worst, which a crystal that expands more may exceed."}, "notes": ["The phonons are frozen waves at 10 special wavevectors, in supercells of up to 66 atoms, with the crystal pulled and pushed by up to 0.8%.", "The modes and the stiffness are kept as at 0 K, so above 300 K a real crystal's coefficient usually rises further than these do.", "The full quasi-harmonic approximation, which lets the crystal soften as it swells and here, as a simplification, takes each frequency as a straight line in the strain, tends to overshoot in insulators.", "The listed modes are at the volume of 0 K, and their Grüneisen parameters are for pressure from all sides. A single mode's is less sure than a group's, above all at a low frequency.", "Left out are defects, melting and other changes of phase, and any anharmonicity beyond the modes' shift with strain.", "A mean coefficient is over the directions, and at one temperature unless a range is named. The bulk moduli are Reuss's bound. Those at 0 and 300 K are the static lattice's at those temperatures' volumes, so they have only the softening that comes from swelling. The modes are grouped by frequency, and their Grüneisen parameters are weighted by heat capacity. Those, the thermal pressures and any compliances are at the volume of 0 K with zero-point motion, and the mean coefficient is the thermal pressure over three times the modulus there.", "Wavevectors q are in the reciprocal axes of the conventional cell. After ≡ comes the shortest equivalent one.", "The remaining notes are on the crystal's structure and ground state.", "The gap in r²SCAN is typically 20 to 30% too narrow, by our tests."], "caution": "Some of these results are doubtful; see the notes after them.", "structure": {"cell": {"a": 6.758, "b": 8.831, "c": 4.727, "beta": 102.09}, "sites": [["Lu", "4g", 0, 0.3076, 0], ["Si", "4i", 0.22, 0, 0.4113], ["O", "2c", 0, 0, 0.5], ["O", "4i", 0.3846, 0, 0.7153], ["O", "8j", 0.2362, 0.1515, 0.2197]], "relaxed_in": "r²SCAN", "starting_structure": "a measured one from the Crystallography Open Database"}, "values": {"mean_linear_expansion_at_300_K_1e-6_per_K": 2.0, "expansion_by_axis_at_300_K_1e-6_per_K": {"a": 2.9, "b": 2.9, "c": 0.2}, "principal_expansions_at_300_K_1e-6_per_K": [0.2, 2.9, 3.0], "mean_linear_expansion_by_temperature_1e-6_per_K": {"100 K": null, "200 K": 1.1, "300 K": 2.0, "400 K": 2.6, "500 K": 3.0, "700 K": 3.4, "1000 K": 3.7, "1300 K": 3.8}, "mean_linear_expansion_from_300_to_1000_K_1e-6_per_K": 3.2, "fully_quasi_harmonic_expansion_at_300_K_1e-6_per_K": 2.0, "mean_gruneisen_parameter_at_300_K": 0.41, "mean_frequency_by_third_of_the_modes_cm-1": {"lowest": 146, "middle": 385, "highest": 810}, "gruneisen_parameter_by_third_of_the_modes": {"lowest": -0.2, "middle": 1.0, "highest": 0.8}, "part_of_mean_expansion_by_third_of_the_modes_1e-6_per_K": {"lowest": -0.4, "middle": 1.7, "highest": 0.7}, "thermal_pressure_at_300_K_MPa_per_K": 0.93, "zero_point_swelling_percent_of_volume": 0.55, "volume_at_300_K_Å3_per_atom": 12.62, "density_at_300_K_g_per_cm3": 6.2, "static_bulk_modulus_GPa": 157, "bulk_modulus_at_0_K_GPa": 155, "bulk_modulus_at_300_K_GPa": 154, "heat_capacity_at_constant_pressure_at_300_K_J_per_K_mol_atoms": 17.1, "specific_heat_at_300_K_J_per_g_K": 0.364, "calculated_wavevectors": [{"at": "q = (1/3, 0, 0)", "percent_of_zone": 7.4, "modes_as_cm-1_and_gruneisen_parameter": [[55, 0.7], [62, 0.5], [94, -0.8], [109, 1.3], [111, -1.2], [147, 0.2], [157, 1.3], [163, -1.8], [199, -1.18], [218, 0.86], [226, -0.8], [251, 0.21], [288, 1.18], [313, 2.32], [358, 0.13], [361, 2.01], [410, 0.2], [419, 1.67], [426, 1.49], [468, 0.85], [468, 0.07], [482, 0.12], [516, 0.61], [566, 1.12], [594, 0.86], [661, 0.52], [853, 1.03], [880, 1.13], [915, 0.97], [936, 1.05], [940, 1.08], [950, 1.1], [1149, 0.71]]}, {"at": "q = (1/3, 2/3, 0)", "percent_of_zone": 14.8, "modes_as_cm-1_and_gruneisen_parameter": [[70, -1.6], [86, -0.3], [100, -0.1], [118, 0.5], [137, 0.5], [144, 0.5], [165, -0.4], [177, 0.36], [198, -1.03], [213, 0.63], [239, 0.14], [253, 0.39], [268, 0.89], [333, 1.44], [346, 0.87], [359, 1.62], [417, 0.41], [421, 1.32], [432, 1.44], [455, 1.06], [468, 0.17], [479, 0.1], [509, 0.67], [546, 0.84], [573, 0.97], [664, 0.56], [852, 1.08], [888, 1.13], [912, 0.98], [928, 1.05], [953, 1.12], [974, 0.98], [1128, 0.71]]}, {"at": "q = (0, 1/3, 0)", "percent_of_zone": 7.4, "modes_as_cm-1_and_gruneisen_parameter": [[35, -1.1], [50, 1.0], [69, 0.1], [97, 0.1], [144, 0.2], [155, 0.5], [157, -0.2], [170, -0.99], [194, -0.22], [207, 1.44], [237, -1.01], [249, 0.64], [275, 0.74], [358, 1.2], [360, 1.94], [376, 0.33], [378, -0.06], [406, 1.78], [430, 1.66], [469, 0.12], [479, 0.09], [492, 0.75], [507, 1.1], [510, 0.78], [577, 1.0], [671, 0.49], [845, 1.04], [898, 1.18], [918, 1.14], [919, 0.93], [946, 1.13], [1009, 0.9], [1103, 0.72]]}, {"at": "q = (1, 0, 0) ≡ (0, 1, 0)", "percent_of_zone": 3.7, "modes_as_cm-1_and_gruneisen_parameter": [[84, -1.7], [89, 1.8], [106, 0.1], [113, 1.0], [151, -0.4], [159, -0.3], [187, 0.63], [191, -1.56], [192, 0.85], [207, 1.92], [235, -0.23], [259, 1.0], [259, 0.24], [344, 1.41], [369, 1.66], [375, 0.0], [382, -0.15], [407, 2.07], [454, 1.38], [463, 1.18], [472, 0.32], [473, 0.05], [485, 0.81], [494, 0.78], [574, 0.84], [682, 0.57], [854, 1.09], [874, 1.13], [918, 1.19], [918, 0.86], [962, 1.14], [1000, 0.94], [1108, 0.71]]}, {"at": "q = (1/3, 0, 1/3)", "percent_of_zone": 7.4, "modes_as_cm-1_and_gruneisen_parameter": [[77, -1.9], [87, 0.5], [106, 0.1], [129, -0.2], [135, -0.4], [150, 1.0], [160, 0.1], [175, 0.93], [185, -1.11], [216, 1.39], [233, -0.49], [276, 0.52], [286, 0.69], [319, -0.06], [339, 1.99], [368, 1.43], [392, 0.36], [424, 1.57], [427, 1.61], [447, 1.34], [470, 0.15], [506, 0.05], [518, 0.66], [540, 0.69], [556, 1.02], [652, 0.43], [843, 1.08], [887, 1.12], [917, 1.13], [926, 1.06], [926, 0.95], [1031, 1.0], [1111, 0.71]]}, {"at": "q = (1/3, 2/3, −1/3)", "percent_of_zone": 14.8, "modes_as_cm-1_and_gruneisen_parameter": [[83, -1.8], [93, -0.2], [99, 0.2], [120, 0.4], [131, -0.5], [140, 1.1], [150, 0.3], [176, 0.1], [193, -1.25], [222, 0.37], [231, 0.22], [275, 0.71], [277, 0.78], [312, -0.1], [337, 1.9], [369, 1.39], [397, 0.68], [425, 1.37], [427, 1.79], [442, 1.27], [463, 0.24], [511, 0.16], [517, 0.65], [547, 0.78], [557, 0.8], [657, 0.45], [840, 1.08], [885, 1.08], [913, 1.17], [928, 0.93], [949, 1.07], [989, 1.04], [1117, 0.71]]}, {"at": "q = (0, 1/3, 1/3)", "percent_of_zone": 14.8, "modes_as_cm-1_and_gruneisen_parameter": [[71, -2.4], [76, 0.3], [94, -0.4], [120, -0.2], [133, -0.2], [146, 0.4], [159, -0.5], [171, 0.59], [200, -0.62], [215, 1.52], [225, -0.76], [279, 0.91], [291, 0.98], [329, 2.01], [350, 1.12], [357, -0.05], [367, 0.48], [418, 1.53], [426, 1.71], [468, 0.86], [474, 0.57], [493, 0.52], [511, 0.35], [525, 0.7], [555, 0.93], [670, 0.45], [856, 1.07], [892, 1.04], [898, 1.14], [922, 1.07], [930, 1.06], [1028, 0.99], [1111, 0.7]]}, {"at": "q = (0, 1, 1/3)", "percent_of_zone": 7.4, "modes_as_cm-1_and_gruneisen_parameter": [[70, -2.0], [80, -0.8], [96, -0.5], [102, 0.3], [140, 0.9], [145, -0.3], [156, -0.2], [176, 0.18], [189, -2.03], [213, 1.38], [230, -0.45], [261, 0.57], [275, 1.08], [322, 2.44], [354, 0.02], [359, 1.7], [364, -0.1], [423, 1.72], [426, 1.42], [453, 1.46], [470, 0.26], [504, 0.74], [509, 0.2], [524, 0.81], [560, 0.71], [678, 0.48], [847, 1.03], [883, 1.12], [915, 1.19], [926, 0.89], [955, 1.14], [972, 0.99], [1107, 0.71]]}, {"at": "q = (2/3, 1/3, −1/3)", "percent_of_zone": 14.8, "modes_as_cm-1_and_gruneisen_parameter": [[69, -2.8], [90, -0.5], [97, 0.3], [113, 0.3], [134, 0.5], [138, 0.3], [153, -0.4], [163, -0.7], [206, -1.27], [211, -0.17], [223, 1.07], [265, 0.92], [278, 0.82], [317, 1.46], [323, 0.85], [368, 1.7], [390, 0.38], [423, 1.33], [440, 1.54], [451, 1.5], [464, 0.22], [512, 0.11], [521, 0.6], [534, 0.66], [553, 0.85], [665, 0.5], [850, 1.07], [885, 1.05], [916, 1.15], [921, 1.12], [936, 0.94], [987, 1.04], [1118, 0.71]]}, {"at": "q = (1/3, 0, −1/3)", "percent_of_zone": 7.4, "modes_as_cm-1_and_gruneisen_parameter": [[71, -0.6], [81, -2.8], [82, -0.4], [109, -0.2], [121, -1.2], [145, 0.0], [150, 1.4], [167, -0.7], [203, -0.6], [226, -0.78], [228, 1.3], [269, 0.47], [289, 1.22], [311, 2.33], [321, -0.05], [357, 1.86], [393, 0.35], [428, 1.74], [431, 1.54], [467, 0.28], [468, 0.96], [513, 0.07], [526, 0.73], [541, 0.59], [545, 0.95], [653, 0.47], [860, 1.11], [887, 1.11], [905, 0.95], [923, 1.08], [938, 1.08], [981, 1.05], [1134, 0.68]]}]}, "measured": ["Measured: density 6.23 g/cm³ (thortveitite type, monoclinic).", "Measured: density 6.1 g/cm³ (type C (monoclinic), powder, X-ray density).", "Measured: linear thermal expansion coefficient 5.4 10⁻⁶/K (polycrystal, 295 to 1523 K, dilatometry up to 1250 °C).", "Measured: volume 12.51 Å³/atom (293 K, diffraction)."], "ground_state": {"method": "r²SCAN", "program": "dft", "energy_above_hull_meV_per_atom": 0, "magnetic_order": "none"}, "notes_on_the_results": {"notes": ["As a check, a set that samples the zone more coarsely (7 special wavevectors, in supercells of up to 44 atoms) gives a mean coefficient of 2.0 × 10⁻⁶/K and a mean Grüneisen parameter of 0.42. In one direction the two sets' coefficients differ by up to 0.1 × 10⁻⁶/K. Both sets were chosen by the learned potentials PET-MAD and PET-OMat, which give 3.2 and 2.1 × 10⁻⁶/K for the mean coefficient, on structures that the potentials relaxed and DFT didn't.", "At 100 K these wavevectors give a mean coefficient of 0.0 × 10⁻⁶/K, which may be far off and isn't counted as a result, since they stand poorly for the lowest modes.", "In the coarser set of wavevectors, the Grüneisen parameters of the groups of modes differ by up to 0.02, and their mean frequencies by up to 1%.", "Modes with a negative Grüneisen parameter, which stiffen as the crystal swells, take 1.0 × 10⁻⁶/K from the mean coefficient, which is 33% of what the rest adds. In the coarser set that share is 33%. They lie at 130 cm⁻¹ on average, with 48% of their kinetic energy on O.", "In so low a symmetry the expansion's principal directions needn't be the cell's axes. That of the lowest coefficient lies at 82° to a, 90° to b and 4° to c, and that of the highest at 8° to a, 90° to b and 86° to c. At the rate that holds at 300 K, β changes by −0.01° for each 1000 K.", "In DFT the crystal has no imaginary mode at the wavevectors that were calculated for these numbers, near the volume that zero-point motion gives it. It is stable throughout the zone in the learned potentials PET-MAD and PET-OMat, on structures that the potentials relaxed and DFT didn't.", "A separate calculation of its harmonic spectrum, by frozen waves, found no imaginary mode at its own wavevectors."]}, "run_times": {"this_property": ["The learned potential PET-MAD, relaxation, and quasi-harmonic phonons in supercells (11-atom unit cell): 3.5 min on 4 vCPUs (AMD EPYC).", "The learned potential PET-OMat, relaxation, and quasi-harmonic phonons in supercells (11-atom unit cell): 2.2 min on 4 vCPUs (AMD EPYC).", "r²SCAN single point, 136 runs: from 7 s (11 atoms, 200 k-points) to 40 s (22 atoms, 36 k-points) on 4 vCPUs, summing to 60 min.", "r²SCAN single point, 1776 runs: from 12 s (44 atoms, 18 k-points) to 77 s (66 atoms, 12 k-points) on 16 vCPUs (AMD EPYC), summing to 12 h.", "Together these used 200 vCPU-hours."]}}